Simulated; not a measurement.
{"fragment": "SiFI", "formula": "SiFI", "face": "HfSi(210)", "about": "Part of a network of reactions for the thermal atomic layer deposition of HfSi on itself. The slab was cut from the crystal at rev-vdW-DF2's lattice (a = 6.878, b = 3.778, c = 5.234 Å), and is 6.0 Å thick, with its lowest 42% of atoms held and Si outermost. In rev-vdW-DF2 it had the lowest surface energy of 39 endings of 9 low-index faces that aren't polar, each in its smallest cell, at chemical potentials midway between those of the film's equilibria with its two neighbouring solids. In rev-vdW-DF2's tests of this slab with Cl, CO and an adatom, a finer k-mesh than the energies' moved an energy of adsorption by up to 0.004 eV (0.2%), a wider cell (where the site was the same) by 0.009 eV (0.5%), and more held layers by 0.07 eV (4.1%), where the percentages are of those energies' mean size.", "method": "Plane-wave PAW DFT. rev-vdW-DF2 made the structures and vibrations, from starts that learned potentials proposed, and r²SCAN+rVV10, optB88-vdW and RPBE are single points on those structures. optB88-vdW is close kin to rev-vdW-DF2, so their agreement shows little, and RPBE has no dispersion, so it binds large fragments too weakly. A star marks what is adsorbed. Each fragment is alone in its cell on a clean face, where a film that grows is crowded and rough. Energies are electronic, with no zero-point energy unless they say so. The slab is Hf24Si24, with its lowest 20 atoms held, in a cell of 1.07 nm² by 22.5 Å, with a dipole correction. Its k-mesh is 2×2 shifted for structures and 3×3 for energies, which are extrapolated from a Gaussian smearing of 0.2 eV. Each energy had a search for lower electronic states. rev-vdW-DF2's also tested for a magnet, and the other methods have spin only where it found one. Free molecules and solids were relaxed in rev-vdW-DF2 too, in cells and meshes of their own, and each method has one cutoff for them and the slab. Atoms count as bonded within 1.22 times the sum of their covalent radii plus 0.1 Å, and hollows of different stacking aren't told apart. Wavenumbers are with the slab held still, so by the reduced mass the stretch of a bond to one of its atoms is too low, by up to about half where that atom is much the lighter.", "search": "The learned potential PET-MAD relaxed 112 starts, which were made by docking it at random sites. It then tried 64 changes to the lowest. Another learned potential relaxed 144 more starts. DFT relaxed 5 of the proposed structures.", "known_errors": ["Against 9 binding energies of H, O and small molecules on Ru, Rh and Ir, derived from measurements, the mean absolute error was 0.33 eV (29% of the mean size) in rev-vdW-DF2, 0.49 (43%) in r²SCAN+rVV10, 0.33 (29%) in optB88-vdW and 0.29 (25%) in RPBE. In rev-vdW-DF2, all of them were too strong. RPBE's error is mostly that of NH₃ and two alkanes, which it binds too weakly or not at all. In rev-vdW-DF2, 7 differences between them of over 0.2 eV (0.61 on average) were 25% off, and 100% had the right sign. So rev-vdW-DF2 missed our pass mark (0.2 eV and 25%, with differences under 50% off and 85% right in sign). Trends between faces are barely tested. No measured case had a halogen, a precursor or a large ligand, or was on Mo or a compound.", "A random 75 early fragments were searched again, about three times as hard and from another seed. In rev-vdW-DF2 that found a state over 0.1 eV lower (3% of a mean formation energy) in 6 of them, by at most 0.8 eV. The larger ones among them had had about 50 to 65 starts on PET-MAD, where later ones have 112."], "first_starts_that_became_something_else_on_PET-MAD": {"SiF* + I*": 15, "F* + I* + Si*": 6}, "formation_energy_eV": {"reaction": "HF(g) + SiH4(g) + HI(g) → SiFI* + 3 H2(g)", "rev-vdW-DF2": -3.03, "r²SCAN+rVV10": -3.08, "optB88-vdW": -3.06, "RPBE": -2.17, "range": "0.91 eV, 32% of their mean size (0.05 eV without RPBE)", "signs": "agree"}, "in_rev-vdW-DF2": {"bonded": "Si to 2 Hf and 1 Si; I to 1 Hf", "bonds_to_the_slab_Å": {"Si2–Si(s)": [2.44], "Si2–Hf(s)": [2.57, 3.29], "I3–Hf(s)": [2.96]}, "own_bonds_Å": {"F1–Si2": 1.63, "Si2–I3": 2.68}, "bader_charge_e": -0.48, "bader_charges_e": {"F1": -0.87, "Si2": 0.85, "I3": -0.46}, "work_function_eV": {"clean": 4.4, "with_it": 4.71}, "d_band_centre_of_the_bonded_atoms_when_clean_eV": 1.42, "largest_move_of_a_slab_atom_Å": 0.15, "wavenumbers_cm-1": "29 47 89 96 153 173 204 283 788", "poses_and_their_eV_above_it_on_the_structures_mesh": [["Si to 2 Hf and 1 Si; I to 1 Hf", 0.0], ["F to 1 Hf; Si to 2 Hf and 1 Si; I to 1 Hf", 0.03], ["Si to 2 Hf and 1 Si; I to 1 Hf", 0.07], ["Si to 2 Hf and 1 Si; I to 1 Hf", 0.23]], "structure_Å": "F1 0.00 0.00 2.84; Si2 0.97 -0.15 1.55; I3 3.09 1.08 2.63; Hf(s) 1.01 -1.08 -0.85; Hf(s) 3.15 1.50 -0.30; Si(s) 0.32 1.56 -0.07"}, "run_times": ["a search for a fragment's poses with the learned potential PET-MAD (51 atoms): 226 s on 16 vCPUs (Intel Xeon).", "relaxations with a learned potential, and not DFT (51 atoms): 18 s on one shared H100.", "rev-vdW-DF2 relaxation of a slab, 6 runs (48 to 51 atoms): 50 to 178 s each on 16 vCPUs (AMD EPYC, Intel Xeon).", "rev-vdW-DF2 single point on a slab, with a search for lower electronic states, 3 runs (48 to 51 atoms): 25 to 468 s each on 16 vCPUs (Intel Xeon).", "r²SCAN+rVV10 single point on a slab, with a search for lower electronic states, 2 runs (48 to 51 atoms): 90 to 186 s each on 16 vCPUs (AMD EPYC).", "optB88-vdW single point on a slab, with a search for lower electronic states, 2 runs (48 to 51 atoms): 50 to 67 s each on 16 vCPUs (AMD EPYC, Intel Xeon).", "RPBE single point on a slab, with a search for lower electronic states, 2 runs (48 to 51 atoms): 23 to 24 s each on 16 vCPUs (AMD EPYC).", "rev-vdW-DF2 force constants of an adsorbate by finite differences in the DFT code (51 atoms): 209 s on 16 vCPUs (AMD EPYC)."]}